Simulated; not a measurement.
{"step": "IrH(PF3)4* + H* → Ir(PF3)4* + H2*", "face": "IrSi(011)", "about": "Part of a network of reactions for the thermal atomic layer deposition of IrSi on itself. The slab was cut from the crystal at rev-vdW-DF2's lattice (a = 5.556, b = 3.295, c = 6.265 Å), and is 7.4 Å thick, with its lowest 50% of atoms held and Si outermost. In rev-vdW-DF2 it had the lowest surface energy, by only 1 to 3%, of 38 endings of 9 low-index faces that aren't polar, each in its smallest cell, at chemical potentials midway between those of the film's equilibria with its two neighbouring solids. In rev-vdW-DF2's tests of this slab with Cl, CO and an adatom, a finer k-mesh than the energies' moved an energy of adsorption by up to 0.03 eV (1.6%), and more held layers by 0.07 eV (4.1%), where the percentages are of those energies' mean size.", "method": "Plane-wave PAW DFT in our DFT code. rev-vdW-DF2 made the structures and vibrations, from starts that learned potentials proposed, and r²SCAN+rVV10, optB88-vdW and RPBE are single points on those structures. optB88-vdW is close kin to rev-vdW-DF2, so their agreement shows little, and RPBE has no dispersion, so it binds large fragments too weakly. A star marks what is adsorbed. Each fragment is alone in its cell on a clean face, where a film that grows is crowded and rough. Energies are electronic, with no zero-point energy unless they say so. The slab is Ir48Si48, with its lowest 48 atoms held, in a cell of 1.57 nm² by 27.5 Å, with a dipole correction. Its k-mesh is 2×2 shifted for structures and 2×2 shifted for energies, which are extrapolated from a Gaussian smearing of 0.2 eV. Each energy had a search for lower electronic states. rev-vdW-DF2's also tested for a magnet, and the other methods have spin only where it found one. Wavenumbers are with the slab held still, so by the reduced mass the stretch of a bond to one of its atoms is too low, by up to about half where that atom is much the lighter. Reactants and products are each at their lowest found, and apart, from runs that aren't among those timed here. For a metal complex that any cycle doses, a whole silane, H2, O2, O3 and N2O, that is only among the forms in which it lands from the gas. Atoms count as bonded within 1.22 times the sum of their covalent radii plus 0.1 Å, and hollows of different stacking aren't told apart.", "search": "The learned potential PET-MAD began 18 scans and 40 guesses with the bonds half made, and refined the lowest, which it also tried at 24 other places. Another learned potential climbed from 32 copies of the lowest tops. DFT tried 2 of the lowest paths, and a lower one may exist. Moves between sites and conformers are taken to be faster than the step. One calculator jumped between all these structures, which is the likely cause of any warning on its trajectory's energy.", "known_errors": ["Against 15 barriers of small molecules on Ru, Rh, Ir and NiAl, derived from measurements (three are those of functionals that match molecular beams, one of them RPBE), the mean absolute error was 0.41 eV (46% of the mean size) in rev-vdW-DF2, 0.50 (55%) in r²SCAN+rVV10, 0.35 (39%) in optB88-vdW and 0.16 (18%) in RPBE. On average rev-vdW-DF2 put the 7 from the gas 0.56 eV (77%) too low, the 5 splittings on the surface 0.29 eV (31%) too low and the 3 recombinations 0.28 eV (22%) too high. In rev-vdW-DF2, 29 differences between them of over 0.2 eV (0.87 on average) were 58% off, and 86% had the right sign. So rev-vdW-DF2 missed our pass mark (0.2 eV and 25%, with differences under 50% off and 85% right in sign). RPBE met it. Trends between faces are barely tested. No measured case had a halogen, a precursor or a large ligand, or was on Mo or a silicide.", "In all 26 whole reactions that were checked against tabulated enthalpies (of metal halides, carbonyls and RuO₄), all four methods put the way from the gaseous precursor to the film too far uphill, by a mean 1.6 to 1.9 eV a molecule (47% to 57% of the mean size). Their spread doesn't show this error, and how it's shared among the steps is unknown.", "A random 162 steps were searched again on PET-MAD alone, about three times as hard and from another seed. In rev-vdW-DF2 its top was over 0.1 eV lower (about 14% of a typical barrier) in 24, and that much higher in 11. Only 10 of the lower ones were converged saddles that lead to the products, and those were at most 0.5 eV lower.", "As a test of the program alone, VASP made r²SCAN+rVV10 single points on the same structures for 1099 steps of smaller fragments without spin. Its barriers differed from our DFT code's by a mean 0.004 eV (0.6% of their mean size), and by at most 0.03."], "outcome": "The top is a saddle that was converged on DFT's forces, with a negative curvature along its mode. DFT relaxations from its two sides gave the structures before and after it. Those could stop at 0.05 eV/Å, so either may be a shelf and no true minimum.", "top_above_the_reactants_eV": {"rev-vdW-DF2": 0.98, "r²SCAN+rVV10": 1.02, "optB88-vdW": 0.99, "RPBE": 0.95, "range": "0.07 eV, 7% of their mean size (0.04 eV without RPBE)"}, "reaction_energy_eV": {"rev-vdW-DF2": 0.17, "r²SCAN+rVV10": 0.26, "optB88-vdW": 0.2, "RPBE": 0.67, "range": "0.50 eV, 154% of their mean size (0.09 eV without RPBE)", "signs": "agree"}, "rates": {"about": "By transition-state theory, at kT/h over the highest in free energy of the top and the two sides, with no tunnelling, diffusion or count of equivalent paths. Where two fragments meet, a constant is per site, and is to be multiplied by both coverages. The adsorbate's atoms vibrate harmonically on a rigid slab, with imaginary modes and those under 50 cm⁻¹ raised to that, which understates the entropy of what is loosely bound.", "°C": [200, 300, 400], "forward": {"rev-vdW-DF2_zero_point_change_to_the_top_eV": -0.05, "rev-vdW-DF2_prefactor_over_the_top_at_300_°C_per_s": "1.0e+13", "log10_rate_constant_per_s": {"rev-vdW-DF2": [3.0, 4.8, 6.0], "r²SCAN+rVV10": [2.6, 4.5, 5.7], "optB88-vdW": [3.0, 4.7, 6.0], "RPBE": [3.4, 5.1, 6.3], "range": [0.8, 0.6, 0.6], "range_without_RPBE": [0.4, 0.3, 0.3]}}, "backward": {"rev-vdW-DF2_zero_point_change_to_the_top_eV": 0.05, "rev-vdW-DF2_prefactor_over_the_top_at_300_°C_per_s": "1.2e+11", "log10_rate_constant_per_s": {"rev-vdW-DF2": [2.0, 3.5, 4.4], "r²SCAN+rVV10": [2.5, 3.9, 4.8], "optB88-vdW": [2.3, 3.6, 4.6], "RPBE": [7.8, 8.2, 8.5], "range": [5.8, 4.7, 4.1], "range_without_RPBE": [0.5, 0.4, 0.4]}}}, "in_rev-vdW-DF2": {"apart": {"IrH(PF3)4*": "Ir to 1 Si; P to 1 Si", "H*": "H to 1 Ir", "Ir(PF3)4*": "Ir to 1 Ir and 2 Si; P to 1 Ir", "H2*": "no bond to the slab"}, "along_the_path": {"before": {"eV_against_the_top_on_the_structures_mesh": -0.54, "parting_Ir1–H18_Å": 1.64, "forming_H18–H19_Å": 3.78, "bonded": "H to 1 Si"}, "top": {"eV_against_the_top_on_the_structures_mesh": 0.0, "parting_Ir1–H18_Å": 2.14, "forming_H18–H19_Å": 0.9, "bonded": "Ir to 1 Si; H to 1 Si"}, "after": {"eV_against_the_top_on_the_structures_mesh": -0.53, "parting_Ir1–H18_Å": 4.19, "forming_H18–H19_Å": 0.75, "bonded": "Ir to 1 Si"}}, "at_the_top": {"bonds_to_the_slab_Å": {"Ir1–Si(s)": [2.72], "H19–Si(s)": [1.8]}, "own_bonds_Å": {"Ir1–P3": 2.25, "F2–P3": 1.57, "P3–F4": 1.58, "P3–F5": 1.58, "Ir1–P7": 2.25, "F6–P7": 1.58, "P7–F8": 1.56, "P7–F9": 1.56, "Ir1–P11": 2.27, "F10–P11": 1.57, "P11–F12": 1.57, "P11–F13": 1.57, "Ir1–P15": 2.25, "F14–P15": 1.56, "P15–F16": 1.58, "P15–F17": 1.56}, "bader_charge_e": -0.26, "bader_charges_e": {"Ir1": -0.36, "F2": -0.8, "P3": 2.46, "F4": -0.8, "F5": -0.79, "F6": -0.79, "P7": 2.47, "F8": -0.81, "F9": -0.81, "F10": -0.79, "P11": 2.47, "F12": -0.79, "F13": -0.79, "F14": -0.81, "P15": 2.47, "F16": -0.79, "F17": -0.8}, "work_function_eV": {"clean": 4.95, "with_it": 4.55}, "largest_move_of_a_slab_atom_Å": 0.31, "wavenumbers_cm-1": "89i 18 21 28 33 41 43 51 58 61 63 65 76 94 116 138 169 170 184 195 202 207 210 211 223 246 247 308 328 334 347 349 353 358 376 391 453 475 480 483 513 795 798 807 810 821 828 837 841 857 858 872 876 878 909 1098 1933", "structure_Å": "Ir1 0.00 0.00 3.02; F2 -3.13 -1.17 2.79; P3 -1.71 -1.40 3.43; F4 -1.56 -2.95 3.15; F5 -2.18 -1.51 4.94; F6 2.20 -2.00 4.25; P7 1.65 -1.53 2.85; F8 1.36 -2.95 2.26; F9 3.03 -1.21 2.19; F10 0.53 2.11 5.55; P11 0.84 0.66 5.02; F12 2.40 0.69 5.18; F13 0.50 -0.15 6.32; F14 -2.60 1.79 2.05; P15 -1.25 1.86 2.82; F16 -1.84 2.37 4.19; F17 -0.66 3.22 2.33; H18 1.48 1.36 2.29; H19 2.04 1.92 1.86; Si(s) -0.23 -0.23 0.31; Si(s) 2.21 2.26 0.10"}}, "run_times": ["a search for a fragment's poses with the learned potential PET-MAD (114 atoms): 1,962 s on 16 vCPUs (AMD EPYC).", "a search for a step's saddles with the learned potential PET-MAD (115 atoms): 1,820 s on 16 vCPUs (AMD EPYC).", "rev-vdW-DF2 search for a saddle and its ends in our DFT code, with the learned potential PET-MAD choosing the steps (115 atoms): 4,401 s on 16 vCPUs (Intel Xeon).", "rev-vdW-DF2 relaxation of a slab in our DFT code (96 atoms): 55 s on 16 vCPUs (AMD EPYC).", "rev-vdW-DF2 single point on a slab in our DFT code, with a search for lower electronic states, 3 runs (96 to 115 atoms): 26 to 558 s each on 16 vCPUs (AMD EPYC, Intel Xeon).", "r²SCAN+rVV10 single point on a slab in our DFT code, with a search for lower electronic states, 2 runs (96 to 115 atoms): 161 to 379 s each on 16 vCPUs (AMD EPYC, Intel Xeon).", "optB88-vdW single point on a slab in our DFT code, with a search for lower electronic states, 2 runs (96 to 115 atoms): 31 to 47 s each on 16 vCPUs (AMD EPYC).", "RPBE single point on a slab in our DFT code, with a search for lower electronic states, 2 runs (96 to 115 atoms): 26 to 48 s each on 16 vCPUs (AMD EPYC, Intel Xeon).", "searches for saddles and their ends with a learned potential, and not DFT (115 atoms): 11 s on one shared H100.", "rev-vdW-DF2 force constants of an adsorbate by finite differences in our DFT code, 4 runs (115 atoms): 1,234 to 2,099 s each on 16 vCPUs (Intel Xeon)."]}